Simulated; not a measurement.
{"formula": "La3MoO7", "space_group": "Pmn2_1", "property": "a calculation that gave no result", "of": {"calculation": "the electrons' response", "settings": {"functional": "hse06"}}, "method": {"name": "the electrons' response in HSE06, for the crystal as relaxed in r²SCAN+U (U = 2.7 eV on Mo)", "program": "dft"}, "notes": ["The remaining notes are on the crystal's structure and ground state.", "The gap in r²SCAN+U may be too narrow, but a U on Mo or W can also open a gap in a crystal that is really a metal.", "r²SCAN+U can choose the wrong magnetic order, or give one to a crystal that really has none.", "A U can give moments to a compound with one d electron that really has none, as it does the metal SrVO₃, and VO₂, whose ions really pair.", "With a U, an order of the d orbitals can distort a crystal far more than it really does."], "caution": "The crystal's structure or ground state is in some doubt; see the notes after the results.", "structure": {"cell": {"a": 11.149, "b": 7.716, "c": 7.625}, "sites": [["La", "2a", 0, 0.2414, 0], ["La", "2a", 0, 0.7419, 0.0624], ["La", "4b", 0.2216, 0.499, 0.73], ["La", "4b", 0.2244, 0.9982, 0.3407], ["Mo", "2a", 0, 0.2534, 0.5319], ["Mo", "2a", 0, 0.7527, 0.5366], ["O", "2a", 0, 0.0043, 0.4631], ["O", "2a", 0, 0.5037, 0.6081], ["O", "4b", 0.12, 0.7139, 0.344], ["O", "4b", 0.1214, 0.2148, 0.7324], ["O", "4b", 0.1259, 0.7906, 0.7065], ["O", "4b", 0.1311, 0.4956, 0.0109], ["O", "4b", 0.1316, 0.9974, 0.0641], ["O", "4b", 0.1336, 0.2922, 0.3842]], "relaxed_in": "r²SCAN+U (U = 2.7 eV on Mo)", "starting_structure": "a calculated one from the Materials Project"}, "ground_state": {"method": "r²SCAN+U", "program": "dft", "energy_above_hull_meV_per_atom": 6, "magnetic_order": "ferromagnetic", "kind_of_order_is_decided_in_this_method": false}, "notes_on_the_results": {"notes": ["It was stopped before it finished.", "The remaining notes are on the crystal's structure and ground state.", "The crystal's relaxation began in space group Pnma with 44 atoms in the primitive cell, and didn't keep that symmetry.", "The crystal lies 6 meV per atom above another structure of this formula, one from the Materials Project in space group P2_12_12_1.", "The magnetic order is undecided, since the lowest states are too close to rank with confidence.", "The gap depends on the order: in r²SCAN+U and on the same k-points, another state, with opposed spins and no net moment, has a gap that is 0.10 eV wider."]}, "run_times": {"this_calculation": ["HSE06 single point (44 atoms, 18 k-points, spin-polarised): 31 min on 16 vCPUs (AMD EPYC).", "HSE06 DFPT permittivity and Born charges with their ground state, unfinished (44 atoms, 18 k-points, spin-polarised): 10 h on 32 vCPUs (AMD EPYC).", "Together these used 328 vCPU-hours."]}}